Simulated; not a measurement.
{"material": "amorphous Ge₅₁Ti₄₉ oxide", "family": "optical oxide films and glasses", "design": {"base": "Ti", "second": "Ge", "second_percent": 51, "third": null, "third_percent": 0, "fourth": null, "fourth_percent": 0}, "nominal_atomic_percent": {"Ge": 17.0, "O": 66.67, "Ti": 16.33}, "method": "One cell of this glass, which learned potentials quenched from the melt and DFT then relaxed. One cell's values scatter about the glass's. Springs kept the hot anions from pairing. So fast a quench leaves more disorder than a real glass has, and the composition may really crystallise or unmix. VASP then calculated the cells in r²SCAN+rVV10 at one k-point, without spin. A cell counts as relaxed if no force is over 0.15 eV/Å. A learned potential proposes how the ions follow a strain or a field, and directions in which it slides are pinned. That can leave one cell's modulus a fifth too high. The moduli are Voigt's averages, an upper bound. Neighbours are counted within 1.32 times the cation's usual distance to its three nearest anions, and their means are over the cations. The mean bond length averages each kind of bond's median. The formation energy is from the elements' crystals and molecules, whose runs had their own cutoff and k-meshes, with no correction. The electrons' responses are plain r²SCAN's. The spectrum is of independent electrons on a finer mesh, with the empty bands raised by HSE06's shift. Tauc's line is fitted where α is 30,000 to 200,000 per cm, and no gap is given where it ends well below the cells' lowest transitions. The index is at 633 nm, from ε∞ in a finite field, with that spectrum's dispersion.", "check_against_measurements": {"summary": "Against measurements on dense films and bulk glasses of oxides and oxynitrides, this method's mean error, and its root-mean-square error in a change, were: density 1% low and 5% (45 cases); Young's modulus 18% low and 21% (29 cases); index 1% high and 3% (34 cases); dielectric constant κ 3% low and 37% (76 cases); Tauc gap 13% low and 23% (31 cases, and 1 with no value). Over amorphous materials of all sorts, they were 1% high and 2% for 50 bond lengths, and 1% high and 13% for 53 coordination numbers. No formation energy or thermal conductivity was compared.", "properties": {"density": {"bar": "met", "least_change_taken_as_resolved": "12%"}, "Young's modulus": {"bar": "missed, with an error in a change of 21% (23% among films), against a bar of 11% and 64% for predicting no change", "least_change_taken_as_resolved": "26%"}, "refractive index": {"bar": "missed, with an error in a change of 4.1% among films, against a bar of 3.5% and 19% for predicting no change", "least_change_taken_as_resolved": "7%"}, "dielectric constant κ": {"bar": "missed, with an error in a change of 37% (45% among films), against a bar of 15% and 90% for predicting no change", "least_change_taken_as_resolved": "57%"}, "Tauc gap": {"bar": "missed, with an error in a change of 23%, against a bar of 9% and 39% for predicting no change", "least_change_taken_as_resolved": "26%"}, "mean bond length": {"bar": "missed, with an error in a change of 2.7% among films, against a bar of 2% and 22% for predicting no change", "least_change_taken_as_resolved": "4%"}, "mean coordination number": {"bar": "missed, with an error in a change of 13% (15% among films), against a bar of 10% and 69% for predicting no change", "least_change_taken_as_resolved": "17%"}}}, "atoms_in_the_cell": {"Ge": 17, "O": 66, "Ti": 16}, "density_g_per_cm3": 4.08, "youngs_modulus_gpa": 84.992, "mean_coordination": 4.879, "mean_bond_length_angstrom": 1.863, "formation_energy_ev_per_atom": -2.473, "bulk_modulus_gpa": 62.086, "shear_modulus_gpa": 33.413, "failures": [], "structure_from_the_learned_potential": {"cubic_cell_side_angstrom": 10.748, "positions_angstrom": {"Ge": [[9.978, 0.837, 4.58], [1.716, 9.844, 8.768], [7.848, 2.321, 9.922], [6.058, 4.793, 9.387], [10.307, 4.105, 0.029], [6.158, 7.21, 2.761], [2.097, 7.079, 1.775], [3.526, 9.352, 6.212], [7.748, 5.316, 4.394], [1.709, 4.026, 2.218], [1.239, 6.224, 6.853], [2.904, 5.999, 9.578], [5.018, 2.859, 0.752], [7.481, 7.504, 10.63], [9.213, 0.275, 8.637], [3.641, 2.154, 3.419], [0.282, 0.104, 1.814]], "O": [[5.948, 0.34, 8.94], [4.719, 6.422, 3.435], [10.253, 5.625, 9.896], [7.416, 10.217, 1.883], [4.794, 3.089, 2.454], [6.703, 3.234, 8.925], [4.51, 10.621, 6.961], [8.376, 0.576, 10.226], [5.281, 4.496, 0.168], [4.153, 2.148, 5.066], [7.041, 5.611, 2.838], [1.649, 7.109, 5.391], [8.691, 3.489, 0.158], [6.033, 7.344, 1.007], [6.138, 0.864, 3.832], [7.698, 3.752, 5.06], [3.538, 0.665, 2.539], [2.296, 0.84, 8.882], [0.055, 4.249, 1.703], [6.588, 8.958, 10.029], [0.053, 10.5, 8.493], [2.016, 9.294, 7.09], [4.398, 6.871, 9.795], [6.866, 1.797, 6.519], [2.07, 5.981, 0.347], [0.572, 3.094, 9.793], [4.057, 1.899, 10.339], [8.695, 4.578, 7.576], [4.924, 10.116, 0.886], [8.228, 9.997, 7.651], [2.289, 6.8, 8.148], [1.2, 0.971, 0.627], [6.007, 7.995, 7.637], [2.6, 7.935, 3.341], [6.532, 1.891, 0.5], [3.114, 9.944, 4.637], [8.739, 7.297, 1.123], [8.615, 10.529, 4.448], [1.43, 9.867, 2.675], [5.228, 5.149, 7.872], [9.698, 2.108, 5.725], [10.037, 9.736, 0.891], [4.051, 5.285, 5.782], [6.908, 6.322, 5.615], [8.907, 2.016, 8.361], [6.362, 9.921, 5.668], [7.645, 8.048, 3.466], [10.276, 1.268, 2.877], [4.107, 2.425, 7.594], [0.34, 7.338, 1.692], [10.317, 8.442, 3.972], [2.051, 2.938, 3.534], [7.313, 6.038, 9.54], [4.203, 7.775, 5.786], [2.235, 5.581, 2.899], [2.623, 3.353, 0.904], [3.599, 9.565, 9.262], [1.73, 4.525, 6.706], [3.067, 4.332, 9.046], [9.398, 5.886, 4.084], [5.315, 8.909, 3.192], [0.561, 10.623, 5.159], [3.253, 8.33, 1.103], [8.969, 7.88, 9.501], [1.112, 8.605, 9.906], [10.362, 6.685, 7.258]], "Ti": [[3.693, 9.608, 2.641], [7.062, 10.008, 3.777], [4.566, 8.596, 10.469], [1.185, 9.094, 4.413], [3.481, 4.096, 7.247], [6.459, 9.766, 7.542], [10.357, 8.151, 0.086], [6.617, 10.622, 0.412], [5.475, 6.593, 6.608], [4.241, 0.954, 8.677], [9.366, 7.31, 2.981], [9.185, 6.053, 8.471], [2.011, 2.147, 10.336], [8.323, 2.944, 6.588], [3.301, 6.397, 4.468], [5.593, 1.043, 5.522]]}}, "structure_relaxed_by_dft": {"cubic_cell_side_angstrom": 10.755, "positions_angstrom": {"Ge": [[10.007, 0.849, 4.588], [1.734, 9.859, 8.776], [7.823, 2.321, 9.932], [6.047, 4.805, 9.402], [10.307, 4.109, 0.016], [6.157, 7.218, 2.767], [2.1, 7.085, 1.775], [3.531, 9.361, 6.206], [7.756, 5.315, 4.395], [1.723, 4.022, 2.202], [1.229, 6.225, 6.861], [2.903, 5.997, 9.592], [4.974, 2.871, 0.762], [7.487, 7.518, 10.64], [9.223, 0.278, 8.652], [3.636, 2.137, 3.434], [0.297, 0.104, 1.812]], "O": [[5.967, 0.345, 8.927], [4.723, 6.421, 3.451], [10.252, 5.631, 9.889], [7.421, 10.199, 1.895], [4.795, 3.082, 2.479], [6.69, 3.246, 8.928], [4.516, 10.629, 6.959], [8.372, 0.573, 10.237], [5.264, 4.51, 0.177], [4.154, 2.131, 5.082], [7.05, 5.616, 2.834], [1.644, 7.105, 5.39], [8.693, 3.483, 0.157], [6.038, 7.363, 1.008], [6.122, 0.833, 3.828], [7.713, 3.75, 5.07], [3.536, 0.662, 2.527], [2.309, 0.864, 8.857], [0.064, 4.246, 1.692], [6.587, 8.977, 10.035], [0.064, 10.522, 8.517], [2.028, 9.297, 7.099], [4.391, 6.888, 9.805], [6.894, 1.783, 6.511], [2.062, 5.977, 0.35], [0.579, 3.103, 9.789], [4.053, 1.889, 10.331], [8.678, 4.586, 7.597], [4.931, 10.125, 0.883], [8.246, 10.003, 7.65], [2.29, 6.794, 8.153], [1.208, 0.971, 0.613], [6.018, 8.0, 7.649], [2.607, 7.94, 3.35], [6.51, 1.898, 0.507], [3.119, 9.952, 4.628], [8.751, 7.307, 1.128], [8.621, 10.568, 4.463], [1.439, 9.857, 2.67], [5.21, 5.173, 7.885], [9.739, 2.121, 5.745], [10.044, 9.749, 0.889], [4.039, 5.292, 5.789], [6.899, 6.31, 5.617], [8.894, 2.017, 8.368], [6.369, 9.911, 5.675], [7.651, 8.053, 3.483], [10.296, 1.272, 2.878], [4.147, 2.447, 7.601], [0.339, 7.345, 1.691], [10.316, 8.469, 3.957], [2.046, 2.932, 3.53], [7.311, 6.049, 9.552], [4.206, 7.776, 5.791], [2.238, 5.582, 2.893], [2.661, 3.348, 0.89], [3.605, 9.595, 9.281], [1.716, 4.522, 6.718], [3.073, 4.326, 9.057], [9.406, 5.9, 4.089], [5.32, 8.917, 3.197], [0.575, 10.619, 5.155], [3.261, 8.336, 1.11], [8.979, 7.894, 9.518], [1.117, 8.612, 9.908], [10.36, 6.701, 7.264]], "Ti": [[3.692, 9.607, 2.651], [7.079, 9.995, 3.799], [4.58, 8.611, 10.479], [1.184, 9.081, 4.414], [3.476, 4.107, 7.254], [6.475, 9.775, 7.555], [10.371, 8.162, 0.084], [6.625, 10.64, 0.435], [5.478, 6.604, 6.624], [4.256, 0.968, 8.664], [9.375, 7.318, 2.974], [9.177, 6.065, 8.469], [2.012, 2.144, 10.32], [8.345, 2.943, 6.598], [3.297, 6.39, 4.473], [5.607, 1.043, 5.524]]}}, "run_times": ["melt and quench on the learned potential PET-MAD-S 1.6 (with VASP's single points, to correct its pressure), 6 runs (99 to 102 atoms): 7,818 to 10,914 s each on 4 vCPUs (AMD EPYC).", "r²SCAN+rVV10 relaxation in VASP, 6 runs (99 to 102 atoms): 655 to 3,686 s each on 16 vCPUs (AMD EPYC, Intel Xeon).", "r²SCAN response to a field in VASP, 4 runs (99 to 102 atoms): 1,100 to 3,808 s each on 16 vCPUs (AMD EPYC, Intel Xeon).", "r²SCAN+rVV10 force constants in VASP, 4 runs (99 to 102 atoms): 1,418 to 1,933 s each on 16 vCPUs (AMD EPYC, Intel Xeon).", "r²SCAN+rVV10 elastic constants in VASP, 6 runs (99 to 102 atoms): 1,893 to 3,644 s each on 16 vCPUs (AMD EPYC, Intel Xeon).", "HSE06 levels in VASP, 4 runs (99 to 102 atoms): 288 to 493 s each on 16 vCPUs (AMD EPYC, Intel Xeon).", "r²SCAN optical spectrum in VASP, 4 runs (99 to 102 atoms): 711 to 1,314 s each on 16 vCPUs (AMD EPYC, Intel Xeon).", "r²SCAN response to a field in VASP (again, by damped steps, as the Born charges had missed their sum rule) (99 atoms): 4,389 s on 16 vCPUs (AMD EPYC)."]}